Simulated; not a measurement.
{"formula": "Cr9(PO4)8", "space_group": "P-1", "property": "magnetic ground state among collinear orders", "method": {"name": "r²SCAN+U (U = 1 eV on Cr)", "program": "dft", "known_error": "On oxides and halides with a U in our tests, it told rightly whether a magnet has a net moment or is an antiferromagnet in 158 of 184, missed measured ordered moments by 0.3 μB on average, and gave an order to 10 of 11 that really have none. Its competing phases and elements may have used any of our builds. Put on one zero, their energies agreed within 0.13 meV per atom in nine of ten, but about one magnetic run in fifty ended in another state."}, "notes": ["The moments are spins alone, and a site's is that within a sphere whose radius is about 0.4 of its atom's shortest bond.", "A label such as Cr1 counts that element's sites, in the structure's order.", "The polarisation is averaged over about 0.1 eV."], "caution": "Some of these results are doubtful; see the notes after them.", "values": {"magnetic_order": "ferrimagnetic", "kind_of_order_is_decided_in_this_method": false, "net_moment_μB_per_formula_unit": 22.0, "magnetisation_T": 0.43, "site_moments_μB": {"Cr1": 3.18, "Cr2": 2.56, "Cr3": -3.06, "Cr4": 2.41, "Cr5": 2.74, "Cr6": 2.36}, "spin_polarisation_at_fermi_level_percent": 100, "whole_band_gap_of_the_insulating_spin_eV": 2.44, "list_of_orders": [{"order": "parallel spins", "energy_meV_per_magnetic_atom": 0}, {"order": "the ground state's order (spins opposed in all of the Cr3–Cr5 pairs at 3.24 Å, none of the Cr1–Cr6 pairs at 3.32 Å, none of the Cr4–Cr5 pairs at 3.51 Å and none of the Cr2–Cr4 pairs at 3.92 Å)", "energy_meV_per_magnetic_atom": 0.2}, {"order": "spins opposed in none of the Cr3–Cr5 pairs at 3.24 Å, none of the Cr1–Cr6 pairs at 3.32 Å, half of the Cr4–Cr5 pairs at 3.51 Å and half of the Cr2–Cr4 pairs at 3.92 Å", "energy_meV_per_magnetic_atom": 0.9}, {"order": "spins opposed in all of the Cr3–Cr5 pairs at 3.24 Å, all of the Cr1–Cr6 pairs at 3.32 Å, none of the Cr4–Cr5 pairs at 3.51 Å and all of the Cr2–Cr4 pairs at 3.92 Å", "energy_meV_per_magnetic_atom": 1.2}]}, "structure": {"cell": {"a": 8.519, "b": 8.714, "c": 9.091, "alpha": 103.54, "beta": 109.68, "gamma": 99.67}, "sites": [["Cr", "1a", 0, 0, 0], ["Cr", "1e", 0.5, 0.5, 0], ["Cr", "1f", 0.5, 0, 0.5], ["Cr", "2i", 0.1226, 0.2887, 0.5652], ["Cr", "2i", 0.2989, 0.6688, 0.532], ["Cr", "2i", 0.304, 0.8002, 0.0562], ["P", "2i", 0.0328, 0.6212, 0.7016], ["P", "2i", 0.1275, 0.9336, 0.338], ["P", "2i", 0.3866, 0.1658, 0.0987], ["P", "2i", 0.4735, 0.6637, 0.2752], ["O", "2i", 0.0522, 0.1486, 0.6795], ["O", "2i", 0.0776, 0.729, 0.8737], ["O", "2i", 0.0937, 0.4699, 0.7116], ["O", "2i", 0.1115, 0.7207, 0.6073], ["O", "2i", 0.1466, 0.9015, 0.1688], ["O", "2i", 0.1617, 0.4278, 0.4173], ["O", "2i", 0.1772, 0.1184, 0.4209], ["O", "2i", 0.2139, 0.2016, 0.074], ["O", "2i", 0.2641, 0.8614, 0.4419], ["O", "2i", 0.3297, 0.5721, 0.0985], ["O", "2i", 0.347, 0.9861, 0.9939], ["O", "2i", 0.3666, 0.3822, 0.7487], ["O", "2i", 0.449, 0.6187, 0.4155], ["O", "2i", 0.4842, 0.8461, 0.2855], ["O", "2i", 0.5017, 0.2775, 0.0342], ["O", "2i", 0.5001, 0.8124, 0.7228]], "relaxed_in": "r²SCAN+U (U = 1 eV on Cr)", "starting_structure": "a calculated one from the Materials Project"}, "ground_state": {"method": "r²SCAN+U", "program": "dft", "energy_above_hull_meV_per_atom": 115}, "notes_on_the_results": {"notes": ["By their coarse meshes of k-points, the list's energies can be several meV off.", "The magnetic order is undecided, since the lowest states are too close to rank with confidence. One of them has a net moment of 30.0 μB per formula unit, and the values are for another. Spins are opposed in all of the Cr3–Cr5 pairs at 3.23 Å and in none of the Cr1–Cr6 pairs at 3.32 Å. The pairs that O bridges at over 140° are Cr–O–Cr at 3.92 Å (143°), all parallel.", "This is the lowest state found from 63 collinear starts. The list's distances and energies, per Cr, are from rougher runs with fewer k-points, on the structure relaxed from parallel spins. With the two compared states relaxed and with the full k-points, this state lies 0.2 meV per Cr below parallel spins. The list leaves out further states, from +1.1 up.", "The electrons with a U may settle in several states, and this is the lowest that a search found in this cell.", "The ground state's Fermi level lies about 0.1 eV above a gap of about 0.5 eV, with 2 electrons between them for every 49 atoms, and less than 0.1 eV below a gap of about 0.4 eV, with 1 hole between them for every 49 atoms. It is a half-metal, with its gap in the minority spin.", "The crystal comes out as a metal with its U, which suits insulators: a U favours moments, and an order of charges or orbitals that would open a gap can be missed."]}}